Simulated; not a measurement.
{"formula": "PbBi2Po2S2", "space_group": "R-3m", "property": "refractive index and optical absorption", "method": {"name": "r²SCAN+rVV10 by independent particles, moved to HSE06's gap, without excitons, local fields, phonons or spin–orbit coupling", "program": "dft", "known_error": "In our test on PbTe, whose gap spin–orbit coupling nearly closes, this method falsely made it a solar cell of 28% efficiency."}, "notes": ["Local fields would lower the index and the absorption most for light polarised perpendicular to its layers. In our tests on four layered semiconductors, that index less the one within the layers was 0.2 to 0.6 too high, so a large birefringence may be half the real one, and a small one many times too small or of the wrong sign. If p, d or f levels of Pb, Bi and Po form a band edge, spin–orbit coupling mixes them, which can shrink the spread between polarisations.", "The onsets share the error of HSE06's gap. In our tests on 56 compounds of Tl, Pb or Bi, HSE06 without spin–orbit coupling missed the measured gap by 0.5 eV on average, and was usually too wide.", "Coordinates of k are in the reciprocal axes of the conventional cell.", "The remaining notes are on the crystal's structure and ground state.", "Nearly all the compounds of Po from which the hull is built are copies of like elements' compounds, so a missing competing phase is likelier than usual.", "The ground state's two gaps alone don't show whether spin–orbit coupling has inverted the bands.", "Without spin–orbit coupling, the gap in r²SCAN+rVV10 of a compound of Pb, Bi or Po can be far wider than the real one, as it is in PbTe and Bi₂Te₃.", "With spin–orbit coupling a gap in r²SCAN+rVV10 is usually too narrow, unless the bands are inverted, so it needn't be nearer the real one than the gap without."], "caution": "Some of these results are doubtful; see the notes after them.", "structure": {"cell": {"a": 4.291, "c": 40.824}, "sites": [["Pb", "3a", 0, 0, 0], ["Bi", "6c", 0, 0, 0.4161], ["Po", "6c", 0, 0, 0.1286], ["S", "6c", 0, 0, 0.2927]], "relaxed_in": "r²SCAN+rVV10", "starting_structure": "a calculated one, made by putting other elements into a structure from the Materials Project or the Crystallography Open Database, with its cell estimated from like compounds, by learned potentials and a fit to DFT's volumes"}, "values": {"refractive_index_at_long_wavelengths": 4.52, "electronic_permittivity": 20.4, "refractive_index_at_589_nm": 6.08, "refractive_index_at_589_nm_by_polarisation": {"across c": 6.42, "along c": 5.42}, "birefringence_at_long_wavelengths": 0.235, "birefringence_at_589_nm": 0.991, "abbe_number": null, "onset_of_direct_absorption_at_1_per_μm_eV": 1.02, "onset_above_band_gap_eV": 0.51, "onset_of_direct_absorption_at_10_per_μm_eV": 1.52, "direct_absorption_at_589_nm_per_μm": 47, "efficiency_of_an_ideal_solar_cell_0.5_μm_thick_by_direct_absorption_percent": 12.0}, "ground_state": {"method": "r²SCAN+rVV10", "program": "dft", "energy_above_hull_meV_per_atom": 0, "magnetic_order": "none"}, "notes_on_the_results": {"notes": ["Spin–orbit coupling takes much of HSE06's gap, so this spectrum, which lacks it, may be far from the real one.", "Every transition is moved up by 0.14 eV, which makes the least direct gap 0.52 eV, as in HSE06. That is also its band gap.", "The transition across r²SCAN+rVV10's least direct gap, at the zone-boundary point k = (0, 0, 1.5), is allowed: its Kane energy 2|p|²/m is 1.40 eV, as a mean over polarisations (0.00 across c and 4.2 along c).", "Direct absorption that is under 1 per μm, but can still matter in a thick piece, begins at the least direct gap of 0.52 eV.", "Some polarisation reaches 1 per μm at 0.90 eV, and at 1.05 eV all of them do, a spread of 0.15 eV. By axis, it is first reached at 1.05 eV across c and 0.90 eV along c.", "Up to 8 eV, the mean ε₂, smoothed by 0.1 eV, has a peak of 47 at 2.7 eV.", "Light of 589 nm lies above the direct gap, so the index there is the real part of a complex one, which we haven't tested and which can change fast with the wavelength. The mean index doesn't rise from 656 nm to 486, where it is 6.11 and 5.97, so it has no Abbe number.", "Sunlight (AM1.5G) offers 66.3 mA/cm² above the band gap of 0.52 eV, of which a film 500 nm thick on a mirror, with no reflection at its front, absorbs 51.7. With only the radiative loss of a perfect absorber with that gap, a film's efficiency would be 12.0%.", "Spin–orbit coupling, which is left out, narrows the least direct gap by 0.34 eV, and may move the onsets by as much. A solar cell's efficiency could be far from this one.", "Spin–orbit coupling may invert these bands, which would make this spectrum's edge false."]}, "run_times": {"this_property": ["HSE06 single point with band energies (7 atoms, 100 k-points, bands at 4 k-points): 2.0 min on 16 vCPUs (Intel Xeon Platinum 8488C).", "r²SCAN+rVV10 single point with independent-particle optics, 2 runs (7 atoms, 169 k-points): 41 s (1 k-point for the optics, 10 empty bands) and 7.1 min (39 empty bands, k·p interpolation between the k-points) on 4 vCPUs (Intel Xeon).", "Together these used 63 vCPU-minutes."]}}